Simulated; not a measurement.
{"formula": "BaMg2(AsO4)2", "space_group": "R-3", "property": "lattice thermal conductivity", "of": {"temperature_K": 600}, "method": {"name": "the phonons' Boltzmann equation with three-phonon, four-phonon and isotope scattering, and wave-like tunnelling between branches, on forces from r²SCAN", "program": "The DFT code, phono3py 4.13 and FourPhonon 1.3, with our own scripts for the force constants", "known_error": "In our test of r²SCAN near 300 K on 7 crystals with such strongly damped phonons, it was typically a factor of 1.4 from the measured value, and mostly too low."}, "notes": ["The crystal is taken as perfectly ordered, and any mixing of its elements on one kind of site, as in a solid solution, would usually lower the conductivity, and greatly if their masses differ widely.", "The conductivity is a mean over directions, for the perfect lattice as it is at 0 K, whether or not that survives to this temperature.", "The force constants were fitted to the forces in 108 randomly displaced supercells, with Born charges found by perturbation theory with r²SCAN.", "The strongest bonds set the cubic forces' share, which says little of a loosely held atom.", "The carriers' medians are weighted by the heat that each mode carries, and that of the free path needn't be the product of the other two. These medians follow whichever modes still carry the heat, so more scattering can raise them.", "The carriers' speed along a direction is only its part that way, and the figures that name no direction are of the mean.", "Branches are counted from the lowest at each wavevector.", "The phonons' mesh has 729 wavevectors, and a listed mode's share of the heat is that of all its equivalent wavevectors together. The modes nearest Γ also stand for the longer waves that the mesh misses, so their shares, and those of the lowest frequencies, depend on the mesh. The four-phonon rates are sampled at random, so the lifetime and share of a mode that is scattered mostly that way can be far off.", "Tunnelling between branches is in the conductivity, and is left out of the shares of the heat and of the medians.", "An element's sites are numbered in the order in which the structure lists them.", "Wavevectors q are in the reciprocal axes of the conventional cell.", "The remaining notes are on the crystal's structure and ground state.", "The gap in r²SCAN is typically 20 to 30% too narrow, by our tests."], "caution": "Some of these results are doubtful; see the notes after them.", "values": {"conductivity_W_per_m_K": 1.9, "conductivity_by_axis_W_per_m_K": {"a": 2.3, "b": 2.3, "c": 1.1}, "isotopically_pure_conductivity_W_per_m_K": 1.9, "conductivity_in_100_nm_grains_W_per_m_K": 1.7, "conductivity_by_axis_within_one_100_nm_grain_W_per_m_K": {"a": 2.1, "b": 2.1, "c": 0.92}, "frequency_below_which_heat_is_carried_in_100_nm_grains_cm-1": {"50%": 99, "90%": 374}, "percent_of_heat_by_the_lowest_three_branches_in_100_nm_grains": 44, "lattice_thermal_diffusivity_mm2_per_s": 0.66, "isochoric_heat_capacity_MJ_per_m3_K": 2.89, "heat_carriers": {"median_free_path_nm": 4.0, "median_speed_km_per_s": 2.6, "median_lifetime_ps": 1.4, "percent_of_heat_capacity_that_carries_half_the_heat": 1.7}, "heat_carriers_along_the_best_direction": {"median_speed_km_per_s": 2.0, "median_lifetime_ps": 1.3, "percent_of_heat_capacity_that_carries_half_the_heat": 1.2}, "heat_carriers_along_the_worst_direction": {"median_speed_km_per_s": 1.5, "median_lifetime_ps": 4.6, "percent_of_heat_capacity_that_carries_half_the_heat": 0.25}, "frequency_below_which_heat_is_carried_cm-1": {"50%": 82, "90%": 345}, "percent_of_heat_by_frequency_cm-1": {"0 to 50": 29, "50 to 100": 26, "100 to 150": 14, "150 to 200": 7, "200 to 250": 4, "250 to 300": 6, "300 to 350": 4, "350 to 400": 3, "400 to 450": 2, "450 to 500": 3, "over 500": 2}, "percent_of_heat_by_branch": {"1": 19, "2": 13, "3": 17, "4": 4, "5": 9, "6": 8, "7 to 39": 30}, "modes_that_carry_the_most_heat": [{"branch": 3, "at": "q = (1/9, 0, 0)", "equivalent_wavevectors": 6, "frequency_cm-1": 52, "speed_km_per_s": 5.1, "lifetime_ps": 5.5, "percent_of_heat": 4.4}, {"branch": 3, "at": "q = (1/9, 0, 1/3)", "equivalent_wavevectors": 6, "frequency_cm-1": 54, "speed_km_per_s": 4.8, "lifetime_ps": 5.4, "percent_of_heat": 3.0}, {"branch": 2, "at": "q = (1/9, 0, 0)", "equivalent_wavevectors": 6, "frequency_cm-1": 32, "speed_km_per_s": 3.5, "lifetime_ps": 8.2, "percent_of_heat": 3.0}, {"branch": 1, "at": "q = (1/9, 0, 0)", "equivalent_wavevectors": 6, "frequency_cm-1": 26, "speed_km_per_s": 3.1, "lifetime_ps": 10, "percent_of_heat": 2.9}, {"branch": 1, "at": "q = (0, 1/9, 1/3)", "equivalent_wavevectors": 6, "frequency_cm-1": 26, "speed_km_per_s": 2.6, "lifetime_ps": 18, "percent_of_heat": 2.9}, {"branch": 2, "at": "q = (0, 1/9, 1/3)", "equivalent_wavevectors": 6, "frequency_cm-1": 32, "speed_km_per_s": 3.1, "lifetime_ps": 12, "percent_of_heat": 2.9}, {"branch": 3, "at": "q = (0, 0, 1/3)", "equivalent_wavevectors": 2, "frequency_cm-1": 17, "speed_km_per_s": 3.6, "lifetime_ps": 38, "percent_of_heat": 2.5}, {"branch": 3, "at": "q = (0, 1/9, 1/3)", "equivalent_wavevectors": 6, "frequency_cm-1": 56, "speed_km_per_s": 4.8, "lifetime_ps": 3.3, "percent_of_heat": 1.9}], "heat_capacity_weighted_anharmonic_linewidth_percent_of_frequency": 4.9, "cubic_forces_at_classical_thermal_displacements_percent_of_harmonic": 22, "four_phonon_percent_of_heat_carrying_phonons_scattering": 17, "tunnelling_percent_of_conductivity": 27}, "structure": {"cell": {"a": 5.004, "c": 23.409}, "sites": [["Ba", "3a", 0, 0, 0], ["Mg", "6c", 0, 0, 0.1702], ["As", "6c", 0, 0, 0.4262], ["O", "6c", 0, 0, 0.3553], ["O", "18f", 0.0047, 0.3499, 0.2171]], "relaxed_in": "r²SCAN", "starting_structure": "a calculated one, made by putting other elements into a structure from the Materials Project or the Crystallography Open Database and relaxing it with the learned potential PET-OMat"}, "ground_state": {"method": "r²SCAN", "program": "dft", "energy_above_hull_meV_per_atom": 0, "magnetic_order": "none"}, "notes_on_the_results": {"notes": ["The conductivity would be 17% higher without four-phonon scattering, and unchanged in the relaxation-time approximation.", "Our own correction for the longest sound waves, which phono3py's mesh samples poorly, gives 8% of the conductivity.", "The grains' walls are taken to scatter every phonon. The conductivity in grains includes 0.52 W/(m K) of tunnelling, which was calculated again with the walls' scattering added to the modes' widths. The values by axis within one grain include tunnelling.", "Tunnelling isn't calculated again for the mean values without four-phonon scattering and with one isotope of each element, but is held at 0.51 W/(m K).", "By the fitted force constants, the lowest optical mode at Γ is 79 cm⁻¹, moving the atoms mostly perpendicular to c, with 70% of its kinetic energy on Ba, 12% on O (11% on O2) and 12% on As; and the lowest mode of the waves that double the cell, at q = (0, 0, 3/2), is 57 cm⁻¹, moving the atoms mostly perpendicular to c, with 94% of its kinetic energy on Ba. A mode can be low because its atoms are heavy, so these shares needn't show which atom is held most loosely.", "At 600 K its phonons are strongly damped. Heat then also shifts their frequencies, which is left out, and can change the value by a third or more.", "A separate calculation of its harmonic spectrum, by frozen waves, found no imaginary mode at its own wavevectors."]}, "run_times": {"this_property": ["Drawing of randomly displaced supercells: 2 s on 4 vCPUs (AMD EPYC).", "r²SCAN single point, 56 runs: from 12 s (39 atoms, 6 k-points) to 30 s (65 atoms, 4 k-points) on 4 vCPUs (AMD EPYC), summing to 19 min.", "r²SCAN single point, 56 runs: from 6 s (52 atoms, 2×2×2 k-mesh) to 19 s (65 atoms, 2×2×2 k-mesh) on 16 vCPUs (AMD EPYC), summing to 10 min.", "r²SCAN DFPT permittivity and Born charges with their ground state (13 atoms, 64 k-points, further k-points of its own for the field's response): 11 s on 16 vCPUs (AMD EPYC).", "phono3py and FourPhonon, phonon Boltzmann transport with three-phonon scattering and randomly sampled four-phonon processes, after a fit of force constants to given forces (13 atoms, 729 three-phonon q-points): 5.8 min on 16 vCPUs (AMD EPYC).", "Together these used 5.6 vCPU-hours."]}}